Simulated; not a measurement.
{"formula": "Ba2Au4SnSb3", "space_group": "P-4m2", "property": "orbital make-up of the electronic states", "method": {"name": "r²SCAN+rVV10, with Löwdin's projections of the states", "program": "our DFT code", "known_error": "In our tests on 61 crystals, our DFT code and VASP agreed within 0.05 eV on a centre and 1 point on a share nine times in ten, but another choice of orbitals often changes a share by 10 to 60% of itself, and typically moves a centre by 0.1 eV, or by 0.3 for an early metal's d and 0.7 for a metal's p."}, "notes": ["Our DFT code projects the states on free atoms' orbitals, made orthogonal by Löwdin's method, and our own script averages over energy, so counts and shares are approximate.", "A shell's centre is the mean energy of the middle 80% of its filled states, over all its element's atoms, and its marks are the means around their 10% and 90% points. Its count includes its share of the bonds, so a formally empty shell has one too.", "Energies are from the Fermi level, and states are counted down to −12 eV, or −17 for Ba 5p, Sn 5s, Sn 5p, Sb 5s and Sb 5p. A shell may have gaps between its marks, so its centre is a mean and needn't be a level. Weight in a distant band can pull a mark far out, and the centre too.", "Densities of states are of both spins, and are converged to about 5%, except beside narrow peaks and in dips. Those at the Fermi level are averaged over about 0.1 eV, so beside a steep edge they take in its tail.", "The rest of the states lies in shells that aren't named, such as most elements' outer s, or in no orbital, as between the atoms. Most metals' empty p shells aren't projected on, so their neighbours' counts and shares take in part of that weight.", "The empty d shell of Ba is projected on for the shares, and not for the counts.", "The d shell of Ba is wide enough to take in part of the neighbours' states, so its weight at the Fermi level can be too high.", "These states are calculated without spin–orbit coupling, which would split Au 5d, Ba 5p, Sb 5p and Sn 5p."], "structure": {"cell": {"a": 4.869, "c": 11.051}, "sites": [["Ba", "2g", 0, 0.5, 0.2389], ["Au", "1a", 0, 0, 0], ["Au", "1b", 0.5, 0.5, 0], ["Au", "2g", 0, 0.5, 0.6282], ["Sn", "1c", 0.5, 0.5, 0.5], ["Sb", "1d", 0, 0, 0.5], ["Sb", "2g", 0, 0.5, 0.8733]], "relaxed_in": "r²SCAN+rVV10", "starting_structure": "a calculated one from the Alexandria database"}, "values": {"filled_shells": {"Ba 5p": {"electrons_per_atom": 6.0, "centre_eV": -13.83, "lower_mark_eV": -13.9, "upper_mark_eV": -13.3}, "Au 5d": {"electrons_per_atom": 9.7, "centre_eV": -4.93, "lower_mark_eV": -5.9, "upper_mark_eV": -3.4}, "Sn 5s": {"electrons_per_atom": 1.7, "centre_eV": -7.12, "lower_mark_eV": -9.5, "upper_mark_eV": -2.0}, "Sn 5p": {"electrons_per_atom": 3.0, "centre_eV": -3.07, "lower_mark_eV": -7.5, "upper_mark_eV": -0.5}, "Sb 5s": {"electrons_per_atom": 1.8, "centre_eV": -9.62, "lower_mark_eV": -11.0, "upper_mark_eV": -3.2}, "Sb 5p": {"electrons_per_atom": 3.9, "centre_eV": -3.3, "lower_mark_eV": -6.3, "upper_mark_eV": -0.7}}, "states_at_the_fermi_level_per_eV_per_atom": 0.28, "mean_states_per_eV_per_atom_in_ranges_from_the_fermi_level": {"−1.5 to 0 eV": 0.45, "−0.3 to 0 eV": 0.33, "0 to 0.3 eV": 0.28, "0 to 1.5 eV": 0.26}, "shares_at_the_fermi_level_percent": {"Sb 5p": 39, "Ba 5d": 16, "Sn 5p": 15, "Au 5d": 14, "Sb 5s": 3, "Sn 5s": 1, "the rest": 13}, "states_at_the_fermi_level_per_eV_per_atom_of_its_element": {"Ba 5d": 0.22, "Au 5d": 0.095, "Sn 5s": 0.025, "Sn 5p": 0.41, "Sb 5s": 0.027, "Sb 5p": 0.36}}, "ground_state": {"method": "r²SCAN+rVV10", "program": "our DFT code", "energy_above_hull_meV_per_atom": 7, "magnetic_order": "none"}, "notes_on_the_results": {"notes": ["Within 1.5 eV of the Fermi level the density of states, per eV and atom and averaged over about 0.1 eV, is highest (0.57) at −1.25 eV. Within 1.5 eV of the Fermi level it is lowest (0.19) at +0.80 eV."]}, "run_times": {"this_property": ["Our DFT code, r²SCAN+rVV10 single point with density of states, 2 runs (10 atoms, 196 k-points, 1,176-point k-mesh for the density of states): 40 to 83 s each on 16 vCPUs (AMD EPYC).", "Of these, the runs added for the analysis of the shells (methods run: r²SCAN+rVV10) used 11 vCPU-minutes.", "Of these, the runs added for the analysis of the Fermi level (methods run: r²SCAN+rVV10) used 22 vCPU-minutes.", "A calculation may also rest on runs that weren't added for it."]}}